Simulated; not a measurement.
{"series": "A free film of a compound in the phase monoclinic (P2₁/c) with (100) faces, 6 layers of cations thick, at its crystal's own lattice, with 2 × (HCl taken up) on each face of the cell", "what_changes": "the compound", "about": "These values are gathered from the members' own records, and the series may have further members that aren't given here. A pair of members is compared in the methods that have both. The methods disagree on it if two put it in opposite orders, each by more than any stated margin, and it's otherwise too close to tell if one is within that margin. Signs are counted likewise. A percentage is null where the mean size is within the margin. Agreement between methods doesn't show that they're right.", "quantities": [{"quantity": "the mean surface energy of its two faces, against free HCl at 0 K, in J/m²", "methods_and_checks": ["Single points, in VASP unless another code is named, on r²SCAN+rVV10 structures that the learned potential PET-MAD searched, at 0 K with static nuclei. One-shot HSE06 is HSE06's energy and levels on r²SCAN+rVV10's orbitals, without self-consistency. It hasn't been checked against measurements. A search with twice the effort, from another seed, found a lower form, by over 0.02 J/m², in 3 of 34 films with an ending or moved ions that keep their phase. The largest gain was 0.09 J/m², or 8% of their mean surface energy. The records give the forms so found, but a film with no such start may have missed as much."], "members": [{"member": "HfO2", "r²SCAN+rVV10": -0.155, "r²SCAN": -0.124, "PBEsol": -0.164, "LDA": -0.419, "one-shot HSE06": -0.043, "HSE06": -0.048}, {"member": "ZrO2", "r²SCAN+rVV10": -0.238, "r²SCAN": -0.204, "PBEsol": -0.213, "LDA": -0.457, "one-shot HSE06": -0.105, "HSE06": -0.109}, {"member": "Hf0.5Zr0.5O2", "r²SCAN+rVV10": -0.201, "r²SCAN": -0.169, "PBEsol": -0.192, "LDA": -0.442, "one-shot HSE06": -0.079, "HSE06": -0.083}], "agreement": {"margin": 0.02, "all methods": {"on_each_member's_sign": {"agree": 3, "disagree": 0}, "on_each_pair's_order": {"agree": 2, "disagree": 0, "too_close_to_tell": 1}}, "r²SCAN against r²SCAN+rVV10": {"on_each_member's_sign": {"agree": 3, "disagree": 0}, "on_each_pair's_order": {"agree": 3, "disagree": 0}, "mean_difference": 0.0323, "mean_absolute_difference_as_percent_of_the_mean_size": 16.3, "mean_absolute_difference_in_changes_between_members_as_percent_of_their_mean_size": 3.6}, "PBEsol against r²SCAN+rVV10": {"on_each_member's_sign": {"agree": 3, "disagree": 0}, "on_each_pair's_order": {"agree": 3, "disagree": 0}, "mean_difference": 0.00833, "mean_absolute_difference_as_percent_of_the_mean_size": 7.2, "mean_absolute_difference_in_changes_between_members_as_percent_of_their_mean_size": 41.0}, "LDA against r²SCAN+rVV10": {"on_each_member's_sign": {"agree": 3, "disagree": 0}, "on_each_pair's_order": {"agree": 2, "disagree": 0, "too_close_to_tell": 1}, "mean_difference": -0.241, "mean_absolute_difference_as_percent_of_the_mean_size": 121.9, "mean_absolute_difference_in_changes_between_members_as_percent_of_their_mean_size": 54.2}, "one-shot HSE06 against r²SCAN+rVV10": {"on_each_member's_sign": {"agree": 3, "disagree": 0}, "on_each_pair's_order": {"agree": 3, "disagree": 0}, "mean_difference": 0.122, "mean_absolute_difference_as_percent_of_the_mean_size": 61.8, "mean_absolute_difference_in_changes_between_members_as_percent_of_their_mean_size": 25.3}, "HSE06 against r²SCAN+rVV10": {"on_each_member's_sign": {"agree": 3, "disagree": 0}, "on_each_pair's_order": {"agree": 3, "disagree": 0}, "mean_difference": 0.118, "mean_absolute_difference_as_percent_of_the_mean_size": 59.6, "mean_absolute_difference_in_changes_between_members_as_percent_of_their_mean_size": 26.5}}}, {"quantity": "the film's energy over the compound's usual crystal, against free HCl at 0 K, in meV per cation", "methods_and_checks": ["Single points, in VASP unless another code is named, on r²SCAN+rVV10 structures that the learned potential PET-MAD searched, at 0 K with static nuclei. One-shot HSE06 is HSE06's energy and levels on r²SCAN+rVV10's orbitals, without self-consistency. It hasn't been checked against measurements. A search with twice the effort, from another seed, found a lower form, by over 0.02 J/m², in 3 of 34 films with an ending or moved ions that keep their phase. The largest gain was 0.09 J/m², or 8% of their mean surface energy. The records give the forms so found, but a film with no such start may have missed as much."], "members": [{"member": "HfO2", "r²SCAN+rVV10": -43.7, "r²SCAN": -35.1, "PBEsol": -46.3, "LDA": -118.5, "one-shot HSE06": -12.2, "HSE06": -13.5}, {"member": "ZrO2", "r²SCAN+rVV10": -68.4, "r²SCAN": -58.8, "PBEsol": -61.4, "LDA": -131.5, "one-shot HSE06": -30.3, "HSE06": -31.4}, {"member": "Hf0.5Zr0.5O2", "r²SCAN+rVV10": -57.4, "r²SCAN": -48.3, "PBEsol": -54.9, "LDA": -126.2, "one-shot HSE06": -22.5, "HSE06": -23.7}], "agreement": {"margin": 3.0, "all methods": {"on_each_member's_sign": {"agree": 3, "disagree": 0}, "on_each_pair's_order": {"agree": 3, "disagree": 0}}, "r²SCAN against r²SCAN+rVV10": {"on_each_member's_sign": {"agree": 3, "disagree": 0}, "on_each_pair's_order": {"agree": 3, "disagree": 0}, "mean_difference": 9.1, "mean_absolute_difference_as_percent_of_the_mean_size": 16.1, "mean_absolute_difference_in_changes_between_members_as_percent_of_their_mean_size": 4.0}, "PBEsol against r²SCAN+rVV10": {"on_each_member's_sign": {"agree": 3, "disagree": 0}, "on_each_pair's_order": {"agree": 3, "disagree": 0}, "mean_difference": 2.3, "mean_absolute_difference_as_percent_of_the_mean_size": 7.1, "mean_absolute_difference_in_changes_between_members_as_percent_of_their_mean_size": 38.9}, "LDA against r²SCAN+rVV10": {"on_each_member's_sign": {"agree": 3, "disagree": 0}, "on_each_pair's_order": {"agree": 3, "disagree": 0}, "mean_difference": -68.9, "mean_absolute_difference_as_percent_of_the_mean_size": 121.9, "mean_absolute_difference_in_changes_between_members_as_percent_of_their_mean_size": 47.4}, "one-shot HSE06 against r²SCAN+rVV10": {"on_each_member's_sign": {"agree": 3, "disagree": 0}, "on_each_pair's_order": {"agree": 3, "disagree": 0}, "mean_difference": 34.8, "mean_absolute_difference_as_percent_of_the_mean_size": 61.7, "mean_absolute_difference_in_changes_between_members_as_percent_of_their_mean_size": 26.7}, "HSE06 against r²SCAN+rVV10": {"on_each_member's_sign": {"agree": 3, "disagree": 0}, "on_each_pair's_order": {"agree": 3, "disagree": 0}, "mean_difference": 33.6, "mean_absolute_difference_as_percent_of_the_mean_size": 59.5, "mean_absolute_difference_in_changes_between_members_as_percent_of_their_mean_size": 27.5}}}, {"quantity": "the film's gap, in eV", "methods_and_checks": ["Single points, in VASP unless another code is named, on r²SCAN+rVV10 structures that the learned potential PET-MAD searched, at 0 K with static nuclei. One-shot HSE06 is HSE06's energy and levels on r²SCAN+rVV10's orbitals, without self-consistency. The crystals' ionisation energies in HSE06, one-shot or self-consistent, against 9 from photoemission on oxides and GaN: 7% off on average (our mark is 10%), and 3 are too large in size; the changes between them are 71% off (mark 50%), and 24 of 27 go the right way. This missed our marks. A search with twice the effort, from another seed, found a lower form, by over 0.02 J/m², in 3 of 34 films with an ending or moved ions that keep their phase. The largest gain was 0.09 J/m², or 8% of their mean surface energy. The records give the forms so found, but a film with no such start may have missed as much. With hydrogen on the faces, the levels depend on which of several nearly tied arrangements is lowest. In 33 of our first 94 watered films with several forms, those within 0.1 eV of each other differed by over 0.5 eV in the vacuum's step, and by up to 1.9 eV, or 30% of an ionisation energy. One-shot gaps are wider than self-consistent ones by 10% in TiO2, 32% in CeO2, and within 5% of them in our other compounds that had both."], "members": [{"member": "HfO2", "r²SCAN+rVV10": 4.03, "one-shot HSE06": 5.13, "HSE06": 4.96}, {"member": "ZrO2", "r²SCAN+rVV10": 3.64, "one-shot HSE06": 4.72, "HSE06": 4.56}, {"member": "Hf0.5Zr0.5O2", "r²SCAN+rVV10": 3.74, "one-shot HSE06": 4.83, "HSE06": 4.66}], "agreement": {"margin": 0.05, "all methods": {"on_each_member's_sign": {"agree": 3, "disagree": 0}, "on_each_pair's_order": {"agree": 3, "disagree": 0}}, "one-shot HSE06 against r²SCAN+rVV10": {"on_each_member's_sign": {"agree": 3, "disagree": 0}, "on_each_pair's_order": {"agree": 3, "disagree": 0}, "mean_difference": 1.09, "mean_absolute_difference_as_percent_of_the_mean_size": 28.7, "mean_absolute_difference_in_changes_between_members_as_percent_of_their_mean_size": 5.1}, "HSE06 against r²SCAN+rVV10": {"on_each_member's_sign": {"agree": 3, "disagree": 0}, "on_each_pair's_order": {"agree": 3, "disagree": 0}, "mean_difference": 0.923, "mean_absolute_difference_as_percent_of_the_mean_size": 24.3, "mean_absolute_difference_in_changes_between_members_as_percent_of_their_mean_size": 2.6}}}, {"quantity": "the crystal's ionisation energy through the film's faces, as their mean, in eV", "methods_and_checks": ["Single points, in VASP unless another code is named, on r²SCAN+rVV10 structures that the learned potential PET-MAD searched, at 0 K with static nuclei. One-shot HSE06 is HSE06's energy and levels on r²SCAN+rVV10's orbitals, without self-consistency. The crystals' ionisation energies in HSE06, one-shot or self-consistent, against 9 from photoemission on oxides and GaN: 7% off on average (our mark is 10%), and 3 are too large in size; the changes between them are 71% off (mark 50%), and 24 of 27 go the right way. This missed our marks. A search with twice the effort, from another seed, found a lower form, by over 0.02 J/m², in 3 of 34 films with an ending or moved ions that keep their phase. The largest gain was 0.09 J/m², or 8% of their mean surface energy. The records give the forms so found, but a film with no such start may have missed as much. With hydrogen on the faces, the levels depend on which of several nearly tied arrangements is lowest. In 33 of our first 94 watered films with several forms, those within 0.1 eV of each other differed by over 0.5 eV in the vacuum's step, and by up to 1.9 eV, or 30% of an ionisation energy. One-shot gaps are wider than self-consistent ones by 10% in TiO2, 32% in CeO2, and within 5% of them in our other compounds that had both."], "members": [{"member": "HfO2", "r²SCAN+rVV10": 8.62, "one-shot HSE06": 9.36, "HSE06": 9.38}, {"member": "ZrO2", "r²SCAN+rVV10": 8.64, "one-shot HSE06": 9.38, "HSE06": 9.41}, {"member": "Hf0.5Zr0.5O2", "r²SCAN+rVV10": 8.63, "one-shot HSE06": 9.36, "HSE06": 9.4}], "agreement": {"margin": 0.05, "all methods": {"on_each_member's_sign": {"agree": 3, "disagree": 0}, "on_each_pair's_order": {"agree": 0, "disagree": 0, "too_close_to_tell": 3}}, "one-shot HSE06 against r²SCAN+rVV10": {"on_each_member's_sign": {"agree": 3, "disagree": 0}, "on_each_pair's_order": {"agree": 0, "disagree": 0, "too_close_to_tell": 3}, "mean_difference": 0.737, "mean_absolute_difference_as_percent_of_the_mean_size": 8.5, "mean_absolute_difference_in_changes_between_members_as_percent_of_their_mean_size": null}, "HSE06 against r²SCAN+rVV10": {"on_each_member's_sign": {"agree": 3, "disagree": 0}, "on_each_pair's_order": {"agree": 0, "disagree": 0, "too_close_to_tell": 3}, "mean_difference": 0.767, "mean_absolute_difference_as_percent_of_the_mean_size": 8.9, "mean_absolute_difference_in_changes_between_members_as_percent_of_their_mean_size": null}}}, {"quantity": "the energy of the change from the bare film, against free HCl at 0 K, in eV for each (HCl taken up)", "methods_and_checks": ["Single points, in VASP unless another code is named, on r²SCAN+rVV10 structures that the learned potential PET-MAD searched, at 0 K with static nuclei. One-shot HSE06 is HSE06's energy and levels on r²SCAN+rVV10's orbitals, without self-consistency. It hasn't been checked against measurements. A search with twice the effort, from another seed, found a lower form, by over 0.02 J/m², in 3 of 34 films with an ending or moved ions that keep their phase. The largest gain was 0.09 J/m², or 8% of their mean surface energy. The records give the forms so found, but a film with no such start may have missed as much."], "members": [{"member": "HfO2", "r²SCAN+rVV10": -2.0, "r²SCAN": -1.773, "PBEsol": -1.68, "LDA": -2.083, "one-shot HSE06": -1.587, "HSE06": -1.587}, {"member": "ZrO2", "r²SCAN+rVV10": -1.891, "r²SCAN": -1.672, "PBEsol": -1.564, "LDA": -1.966, "one-shot HSE06": -1.496, "HSE06": -1.498}, {"member": "Hf0.5Zr0.5O2", "r²SCAN+rVV10": -1.94, "r²SCAN": -1.717, "PBEsol": -1.618, "LDA": -2.02, "one-shot HSE06": -1.538, "HSE06": -1.539}], "agreement": {"margin": 0.03, "all methods": {"on_each_member's_sign": {"agree": 3, "disagree": 0}, "on_each_pair's_order": {"agree": 3, "disagree": 0}}, "r²SCAN against r²SCAN+rVV10": {"on_each_member's_sign": {"agree": 3, "disagree": 0}, "on_each_pair's_order": {"agree": 3, "disagree": 0}, "mean_difference": 0.223, "mean_absolute_difference_as_percent_of_the_mean_size": 11.5, "mean_absolute_difference_in_changes_between_members_as_percent_of_their_mean_size": 7.3}, "PBEsol against r²SCAN+rVV10": {"on_each_member's_sign": {"agree": 3, "disagree": 0}, "on_each_pair's_order": {"agree": 3, "disagree": 0}, "mean_difference": 0.323, "mean_absolute_difference_as_percent_of_the_mean_size": 16.6, "mean_absolute_difference_in_changes_between_members_as_percent_of_their_mean_size": 6.4}, "LDA against r²SCAN+rVV10": {"on_each_member's_sign": {"agree": 3, "disagree": 0}, "on_each_pair's_order": {"agree": 3, "disagree": 0}, "mean_difference": -0.0793, "mean_absolute_difference_as_percent_of_the_mean_size": 4.1, "mean_absolute_difference_in_changes_between_members_as_percent_of_their_mean_size": 7.3}, "one-shot HSE06 against r²SCAN+rVV10": {"on_each_member's_sign": {"agree": 3, "disagree": 0}, "on_each_pair's_order": {"agree": 3, "disagree": 0}, "mean_difference": 0.403, "mean_absolute_difference_as_percent_of_the_mean_size": 20.8, "mean_absolute_difference_in_changes_between_members_as_percent_of_their_mean_size": 16.5}, "HSE06 against r²SCAN+rVV10": {"on_each_member's_sign": {"agree": 3, "disagree": 0}, "on_each_pair's_order": {"agree": 3, "disagree": 0}, "mean_difference": 0.402, "mean_absolute_difference_as_percent_of_the_mean_size": 20.7, "mean_absolute_difference_in_changes_between_members_as_percent_of_their_mean_size": 18.3}}}, {"quantity": "the mean surface stress, in N/m", "methods_and_checks": ["Single points, in VASP unless another code is named, on r²SCAN+rVV10 structures that the learned potential PET-MAD searched, at 0 K with static nuclei. One-shot HSE06 is HSE06's energy and levels on r²SCAN+rVV10's orbitals, without self-consistency. It hasn't been checked against measurements. A search with twice the effort, from another seed, found a lower form, by over 0.02 J/m², in 3 of 34 films with an ending or moved ions that keep their phase. The largest gain was 0.09 J/m², or 8% of their mean surface energy. The records give the forms so found, but a film with no such start may have missed as much."], "members": [{"member": "HfO2", "r²SCAN+rVV10": -1.19}, {"member": "ZrO2", "r²SCAN+rVV10": -0.86}, {"member": "Hf0.5Zr0.5O2", "r²SCAN+rVV10": -1.03}]}]}